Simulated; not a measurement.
{"formula": "Sr3Cr2O8", "space_group": "R-3m", "property": "relaxed structure and ground state", "method": {"name": "BLYP", "program": "dft", "in_general": "The crystal is relaxed with density functional theory in a plane-wave PAW code, using BLYP, a GGA functional, with spin. DFT starts from a learned potential's guess (PET-MAD or PET-OMat) where that lies near the starting structure, and from the starting structure too where the guess goes far. A few collinear magnetic orders are tried wherever a moment survives, and the relaxation keeps the starting symmetry unless such an order lowers it. All this is at 0 K, for perfectly ordered crystals, without zero-point energy, spin–orbit coupling, a Hubbard U or long-range dispersion forces.", "caveats": ["The ground state's runs didn't search the filling of the open d or f shell, so a state of lower energy, perhaps with a gap, may have been missed."]}, "caution": "Some of these results are doubtful; see the notes after them.", "structure": {"cell": {"a": 5.717, "c": 20.377}, "sites": [["Sr", "3a", 0, 0, 0], ["Sr", "6c", 0, 0, 0.2028], ["Cr", "6c", 0, 0, 0.4057], ["O", "6c", 0, 0, 0.3225], ["O", "18h", 0.1692, 0.8308, 0.1009]], "relaxed_in": "BLYP", "starting_structure": "a measured one from the Crystallography Open Database", "before_relaxation": {"space_group": "R-3m", "cell": {"a": 5.562, "c": 20.221}, "sites": [["Sr", "3a", 0, 0, 0], ["Sr", "6c", 0, 0, 0.203], ["Cr", "6c", 0, 0, 0.405], ["O", "6c", 0, 0, 0.323], ["O", "18h", 0.164, 0.836, 0.103]]}}, "values": {"volume_Å3_per_atom": 14.79, "density_g_per_cm3": 4.27, "formation_energy_eV_per_atom": -2.66, "band_gap_eV": 0.0, "magnetic_order": "ferromagnetic", "net_spin_moment_μB_per_formula_unit": 2.0, "largest_atomic_spin_moment_μB": 0.73}, "measured": ["Measured at an unlisted temperature: a = 5.562 Å and c = 20.221 Å (Cuno and Müller-Buschbaum, Zeitschrift für anorganische und allgemeine Chemie, 1989; COD 2002131). The relaxed volume is 6.5% larger. In the measured cell, the relaxed fractional coordinates put every atom within 0.07 Å of its measured place."], "notes_on_the_results": {"notes": ["Relaxed Sr₃Cr₂O₈: space group R-3m, 13 atoms in the primitive cell, 14.79 Å³ per atom, 4.27 g/cm³", "Neighbours: Sr1 has 12 O (6 at 2.65 and 6 at 3.31 Å) [distorted SrO₁₂ icosahedron]. Sr2 has 10 O (1 at 2.44, 3 at 2.67 and 6 at 2.92 Å). Cr has 4 O (1 at 1.69 and 3 at 1.73 Å) [CrO₄ tetrahedron]. O1 has 1 Cr at 1.69 Å and 4 Sr (1 at 2.44 and 3 at 3.31 Å). O2 has 1 Cr at 1.73 Å and 4 Sr (1 at 2.65, 1 at 2.67 and 2 at 2.92 Å). The shortest Sr–Cr distance is 3.51 Å, Sr–Sr 3.61 Å and Cr–Cr 3.84 Å.", "Formation energy: −2.660 eV per atom, from fcc Sr (space group Fm-3m), antiferromagnetic bcc Cr (space group Im-3m) and O₂ molecules.", "Magnetism: ferromagnetic, with a net moment of 2.00 μB per formula unit (μ₀M = 0.121 T). The moments within atomic spheres, whose radii are about 0.4 of each atom's shortest bond and so grow with it, are Cr 0.73 μB.", "This is the lowest state found from 18 collinear starts. On the structure relaxed from parallel spins, rougher runs with fewer k-points give the states these energies in meV per Cr, by the share of Cr–Cr pairs that are opposed: parallel, 0; none at 3.84 Å and all at 4.43 Å, +10.5; all at 3.84 Å and none at 4.43 Å, +11.6; none at 3.84 Å and 1/3 at 4.43 Å, +14.5. With the full k-points, and relaxed only where that promised a gain, the best other state lies 10.2 meV per Cr higher. The list leaves out further states, from +16.5 up.", "The Cr ions lie on a symmetry axis with their d level partly filled. Uniform strains that split it led to no clearly lower state, but no run started from a Jahn–Teller distortion that alternates from ion to ion. So BLYP could have missed a gap that needs such a distortion, or an order of the orbitals or charges.", "Band gap (BLYP): none, so it is a metal. The density of states at the Fermi level, averaged over about 0.1 eV, is 0.80 per eV per atom. Its spin polarisation is 100%, in favour of the majority spin. It is a half-metal: the minority spin has a gap of 3.33 eV, with the Fermi level 2.59 eV above the gap's lower edge."]}, "run_times": {"this_calculation": ["BLYP single point, 18 runs: from 4 s (13 atoms, 108 k-points, light settings) to 22 s (13 atoms, 108 k-points, spin-polarised, light settings) on 4 vCPUs, summing to 4.1 min.", "BLYP single point, 8 runs (spin-polarised): from 5 s (26 atoms, 64 k-points, light settings) to 63 s (26 atoms, 392 k-points) on 16 vCPUs, summing to 2.9 min.", "BLYP relaxation, 3 runs (13 atoms, spin-polarised): from 38 s (245 k-points, 8 steps) to 2.0 min (200 k-points, 11 steps) on 16 vCPUs (Intel Xeon), summing to 4.1 min.", "BLYP single point with band energies, 3 runs (13 atoms, 784 k-points, spin-polarised): from 28 s (bands at 30 k-points) to 35 s (bands at 154 k-points) on 16 vCPUs (Intel Xeon), summing to 92 s.", "Together these used 2.5 vCPU-hours."]}}